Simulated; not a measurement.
{"formula": "NbRhSn", "space_group": "F-43m", "property": "relaxed structure and formation energy", "method": {"name": "r²SCAN", "program": "our DFT code", "known_error": "On alloys and other crystals with few anions or none in our tests, it missed measured formation enthalpies by 0.05 eV per atom and volumes by 1.5% on average. Its competing phases and elements may have used any of our builds. Put on one zero, their energies agreed within 0.13 meV per atom in nine of ten, but about one magnetic run in fifty ended in another state."}, "notes": ["A learned potential took the relaxation's first steps, and DFT finished it. No distortion of lower symmetry was looked for, except any that an order of spins or orbitals brings, so the crystal may be unstable against one.", "The values with spin–orbit coupling rest on a further run, with no atom moved. All the others leave it out.", "The hull is built from a list of measured and predicted phases of these elements, in the same method. Most of those were relaxed by a learned potential and then loosely by DFT, which in a few left the potential's cell as it was.", "In our tests the cohesive energies of 22 transition metals missed by 0.4 eV per atom on average, and a compound carries its elements' errors in proportion.", "The formation energy is relative to bcc Nb, fcc Rh and grey Sn.", "In an intermetallic compound, boride, carbide or silicide of a transition metal, the gap in r²SCAN can be too wide as well as too narrow."], "structure": {"cell": {"a": 6.165}, "sites": [["Nb", "4a", 0, 0, 0], ["Rh", "4c", 0.25, 0.25, 0.25], ["Sn", "4b", 0.5, 0.5, 0.5]], "relaxed_in": "r²SCAN", "before_relaxation": {"source": "a calculated one from the Open Quantum Materials Database", "space_group": "F-43m", "cell": {"a": 6.213}, "sites": [["Nb", "4a", 0, 0, 0], ["Rh", "4c", 0.25, 0.25, 0.25], ["Sn", "4b", 0.5, 0.5, 0.5]]}}, "values": {"formation_energy_eV_per_atom": -0.579, "energy_above_hull_meV_per_atom": 0, "cohesive_energy_eV_per_atom": 5.62, "band_gap_eV": 0.88, "gap_is_direct": false, "least_direct_gap_eV": 1.16, "density_g_per_cm3": 8.91, "volume_Å3_per_atom": 19.53, "magnetic_order": "none", "formation_energy_with_spin_orbit_eV_per_atom": -0.578, "band_gap_with_spin_orbit_eV": 0.86, "least_direct_gap_with_spin_orbit_eV": 1.08, "dimensions_of_bonding": 3, "is_polar": false, "nearest_neighbours_Å": {"Nb–Rh": 2.67, "Rh–Sn": 2.67}, "neighbours": {"Nb": "4 Rh at 2.67 Å and 6 Sn at 3.08 Å", "Rh": "4 Nb at 2.67 Å and 4 Sn at 2.67 Å", "Sn": "4 Rh at 2.67 Å and 6 Nb at 3.08 Å"}, "lowest_mixture_of_other_formulas": [{"formula": "Rh2NbSn", "space_group": "I4/mmm", "share_of_atoms": 0.458, "formation_energy_eV_per_atom": -0.499, "structure_is_by_analogy": true}, {"formula": "Nb3Sn", "space_group": "Pm-3n", "share_of_atoms": 0.292, "formation_energy_eV_per_atom": -0.226, "structure_is_from": "the Materials Project"}, {"formula": "Rh5Sn7", "space_group": "I4mm", "share_of_atoms": 0.25, "formation_energy_eV_per_atom": -0.453, "structure_is_by_analogy": true}], "energy_above_that_mixture_meV_per_atom": -171}, "measured": ["Measured: density 9.06 g/cm³ (AgAsMg type, powder, X-ray density).", "Measured: volume 19.21 Å³/atom (diffraction)."], "repeats": [{"of": "relaxation and ground state", "report": ["VASP relaxed NbRhSn again in r²SCAN, from our DFT code's structure but with its own starting spins, with VASP's own PAW files and energies of the elements. Our DFT code's values are in brackets.", "It has space group F-43m, with a = 6.167 Å (6.165 Å).", "Formation energy: −0.577 eV per atom (−0.579).", "Volume: 19.55 Å³ per atom (19.53).", "Gap: 0.87 eV (0.88)."], "run_times": {"this_calculation": ["The learned potential PET-OMat, finite-difference Hessian to precondition DFT's relaxation (3 atoms): 9 s on 4 vCPUs (Intel Xeon)."]}}], "notes_on_the_results": {"notes": ["Learned potentials relaxed some other structures of this formula and put them higher, and DFT didn't calculate them, so one may still be lower. Of those with another symmetry than this one, the nearest is in space group P6_3/mmc, and is estimated to lie about 150 meV per atom higher.", "The relaxed crystal is itself among the listed phases.", "No moments survive from a start with parallel spins.", "The band gap is indirect, from W to X. The least direct gap lies at X."]}, "run_times": {"relaxation_and_ground_state": ["The learned potential PET-MAD, first guess at the structure, which DFT may not use (3 atoms): 13 s on 4 vCPUs (AMD EPYC).", "Our DFT code, r²SCAN single point, 3 runs (3 atoms): from 5 s (6×6×6 k-mesh, spin-polarised) to 5 s (5×5×5 k-mesh) on 4 vCPUs (AMD EPYC), summing to 15 s.", "Our DFT code, r²SCAN relaxation (3 atoms, 7×7×7 k-mesh, 4 steps): 6 s on 4 vCPUs (AMD EPYC).", "Our DFT code, r²SCAN single point with band energies, 2 runs (3 atoms, 6×6×6 k-mesh): 5 s (bands at 9 k-points) and 6 s (bands at 47 k-points) on 4 vCPUs (AMD EPYC).", "Our DFT code, r²SCAN+SOC single point with band energies (3 atoms, 5×5×5 k-mesh, bands at 8 k-points): 6 s on 4 vCPUs (AMD EPYC).", "Together these used 3.4 vCPU-minutes."]}}